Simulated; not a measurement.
{"formula": "SrCa5S6", "space_group": "C2/m", "property": "point defect", "of": {"defect": "Sr on Ca's site", "site": ["Ca", "4g", 0, 0.3331, 0]}, "method": {"name": "HSE06 supercell at one k-point, with the atoms held where r²SCAN left them after a search in PBEsol, and corrected for its size", "program": "VASP 6.6.1, with our DFT code for the band gap and the permittivities, and pydefect 0.10.1 for the correction"}, "notes": ["Charges from +2 to −2 were calculated, in a supercell of 48 atoms whose images lie 10.8 Å apart. There, at one mean-value k-point, away from Γ, VASP relaxed 19 defect structures with PBEsol, and then, with r²SCAN, the best at each charge that the defect held. A relaxation stops, often at its first step in the second functional, once it is predicted to gain under 4 meV more in the first or 8 meV in the second, and that gain is counted. One that runs out of steps may have up to 50 meV left. The size correction (after Kumagai and Oba) uses a static permittivity of 11.0. Of three sites it is on the one that is lowest at a charge of 0, by 0.04 and 0.04 eV in PBEsol. Its other charges were started only there, and on another site its levels may differ.", "VASP then ran HSE06 on one of the defect's structures and on the perfect cell, with the atoms held. Those are the states that were stable in r²SCAN or might become so, and the hybrid hasn't tested any other charge. The valence-band top is the perfect cell's highest level, moved by r²SCAN's step from its k-point to the true top, and the gap of 3.4 eV is HSE06's by our DFT code.", "An electron that might trap itself beside it wasn't sought. Only the nearest neighbours are listed, so longer bonds may be left out.", "The remaining notes are on the crystal's structure and ground state.", "The gap in r²SCAN is typically 20 to 30% too narrow, by our tests."], "caution": "Some of these results are doubtful; see the notes after them.", "structure": {"cell": {"a": 7.053, "b": 12.215, "c": 7.05, "beta": 109.49}, "sites": [["Sr", "2a", 0, 0, 0], ["Ca", "2d", 0, 0.5, 0.5], ["Ca", "4g", 0, 0.3331, 0], ["Ca", "4h", 0, 0.1664, 0.5], ["S", "4i", 0.2561, 0, 0.7447], ["S", "8j", 0.2446, 0.3294, 0.746]], "relaxed_in": "r²SCAN", "starting_structure": "a calculated one from the Alexandria database"}, "values": {"host_band_gap_eV": 3.42, "stable_charges": [0], "transition_levels": []}, "ground_state": {"method": "r²SCAN", "program": "our DFT code", "energy_above_hull_meV_per_atom": 10, "magnetic_order": "none"}, "notes_on_the_results": {"notes": ["The defect is neutral at every Fermi level, with no level found in the gap. No positive state was found to be stable in the gap. No negative state was found to be stable in the gap.", "Counting from the valence-band top, the study from r²SCAN's energies, in the same gap, has no level in the gap.", "At a charge of 0, it has 6 S at 2.95 Å, where Ca had 6 S at 2.87 Å.", "HSE06 often makes so wide a gap too narrow, by a few tenths of an eV or, in the widest, by over 2 eV, so levels may lie further from one edge or both than is given, and one just inside the true gap may be missed."], "on_the_method": {"known_error": "This sort of defect wasn't checked systematically, but donors' levels deeper than 0.1 eV were 0.3 eV from measured ones on average, and anion vacancies' 0.5 eV."}}, "run_times": {"this_property": ["Our DFT code, r²SCAN single point (12 atoms, 36 k-points): 7 s on 4 vCPUs (AMD EPYC).", "Our DFT code, HSE06 single point with band energies (12 atoms, 36 k-points, bands at 1 k-point): 30 s on 16 vCPUs (AMD EPYC).", "Our DFT code, r²SCAN single point with band energies (12 atoms, 4×4×4 k-mesh, bands at 4 k-points): 8 s on 4 vCPUs (AMD EPYC).", "Our DFT code, r²SCAN DFPT Γ-point phonons, permittivity and Born charges with their ground state (12 atoms, 36 k-points, further k-points of its own for the field's response): 26 s on 16 vCPUs (AMD EPYC).", "pydefect, finite-size charge corrections, 15 runs: 2 to 4 s each on 4 vCPUs, summing to 50 s.", "Its runs, timed or not, include those on the perfect crystal, and the semilocal search for the defect's structures."]}}